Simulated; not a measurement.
{"formula": "MgPtIn4", "space_group": "Cmcm", "property": "electric field gradients and quadrupole couplings", "method": {"name": "r²SCAN", "program": "dft", "known_error": "These runs use's own PAW data, which differ from the ground state's."}, "notes": ["The gradients are for atoms at rest. Vzz is the tensor's principal value of largest size. A coupling is the size of eQVzz/h, for the isotope's tabulated quadrupole moment Q (Stone, IAEA, INDC(NDS)-0833, 2021). A site's number counts its element's sites in the structure's order.", "Spin–orbit coupling is left out, which can move the gradients at and beside Pt and In. In our tests it moved some heavy elements' by next to nothing, and Bi's in Bi₂Se₃ by over half.", "We haven't compared a gradient at Pt with measurement, so the known error doesn't cover it."], "caution": "Some of these results are doubtful; see the notes after them.", "structure": {"cell": {"a": 4.139, "b": 15.484, "c": 8.514}, "sites": [["Mg", "4c", 0, 0.3608, 0.25], ["Pt", "4c", 0, 0.7417, 0.25], ["In", "4a", 0, 0, 0], ["In", "4c", 0, 0.5603, 0.25], ["In", "8f", 0, 0.1839, 0.0503]], "relaxed_in": "r²SCAN", "starting_structure": "a guess, made by putting other elements into another crystal's structure, and relaxing or resizing it with learned potentials"}, "values": {"sites": {"Mg": {"Vzz_1e21_V_per_m2": 2.16, "asymmetry": 0.11, "isotope": "25Mg", "quadrupole_coupling_size_MHz": 10.4, "highest_NQR_line_MHz": 3.11}, "Pt": {"Vzz_1e21_V_per_m2": -5.83, "asymmetry": 0.57, "Vzz_axis": "along c"}, "In1": {"Vzz_1e21_V_per_m2": -16.0, "asymmetry": 0.31, "isotope": "115In", "quadrupole_coupling_size_MHz": 299, "highest_NQR_line_MHz": 49.5}, "In2": {"Vzz_1e21_V_per_m2": -14.4, "asymmetry": 0.03, "isotope": "115In", "quadrupole_coupling_size_MHz": 269, "highest_NQR_line_MHz": 44.8}, "In3": {"Vzz_1e21_V_per_m2": -6.53, "asymmetry": 0.25, "isotope": "115In", "quadrupole_coupling_size_MHz": 122, "highest_NQR_line_MHz": 20.2}}}, "ground_state": {"method": "r²SCAN", "program": "dft", "energy_above_hull_meV_per_atom": null, "magnetic_order": "none"}, "notes_on_the_results": {"notes": ["At Pt, a coarser mesh of k-points changes the gradient by 9%.", "By Löwdin's projections in the DFT code, Pt's d orbitals hold 9.15 electrons, and dxy + dx²−y² − (dxz + dyz)/2 − dz² is +0.05, with z along the axis of Vzz. These counts move charge from anions to cations, so they compare only between sites with like neighbours, and to about 0.03 electron. A positive imbalance makes Vzz more positive, but uneven p orbitals, which aren't counted, often outweigh it.", "The gradient at Pt is what is left of large parts that cancel.", "At Mg, In1, In2 and In3, a coarser mesh of k-points may change the gradient by up to a quarter, or by 0.04 × 10²¹ V/m² where it is small.", "The remaining notes are on the crystal's structure and ground state.", "We don't give the energy above the hull, which is in doubt."]}, "run_times": {"this_property": ["r²SCAN single point with electric field gradients (12 atoms, 750 k-points): 2.2 min on 4 vCPUs (Intel Xeon).", "r²SCAN single point with electric field gradients on a coarser k-mesh as a check (12 atoms, 400 k-points): 72 s on 4 vCPUs (Intel Xeon).", "r²SCAN single point (12 atoms, 400 k-points): 19 s on 16 vCPUs (Intel Xeon).", "Together these used 19 vCPU-minutes."]}}